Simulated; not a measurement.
{"material": "Al₀.₅₆₂₅Ga₀.₄₃₇₅N/GaN on AlN(0001)", "family": "junctions of wurtzite nitrides and oxides", "design": {"substrate": "AlN", "face": "0001", "first": "Al0.5625Ga0.4375N", "second": "GaN"}, "junction": "Al₀.₅₆₂₅Ga₀.₄₃₇₅N/GaN on AlN(0001)", "substrate": "AlN", "face": "0001", "method": "VASP. Each layer is strained to the substrate's lattice and relaxed in r²SCAN+rVV10. Its band edges are HSE06's, plus the shift that spin–orbit coupling gives the valence edge in r²SCAN. A superlattice of the two, relaxed in r²SCAN, lines them up. An alloy's conduction edge is the centre of its lowest unfolded valley.", "check_against_measurements": {"summary": "Against ten measured wurtzite junctions, all with GaN or ZnO as one side, changes in the barrier for holes were worse than predicting none. That comes from ScAlN on GaN, which missed a second-hand value (Jin et al., 2020, as quoted by Lonergan et al., 2026) by 0.79 eV. Our DFT code gives the same barrier within 0.01, and the cause is unchecked. Scandium was left out of these rules after that was seen. The other nine missed by 0.07 on average, where their measured barriers average only 0.11 and none is over 0.25, so they miss the bar too. Of four barriers for electrons, two came out at about half the measured value, and one at over twice it. Larger barriers are unchecked, and the gaps weren't scored.", "properties": {"barrier for electrons": {"bar": "missed, with only four measured junctions against the six needed, which were 0.18 eV off on barriers that average 0.33", "least_change_taken_as_resolved": "0.35 eV"}, "barrier for holes": {"bar": "missed, with an error in a change of 0.25 eV, or 0.09 without one junction with scandium, where predicting no change has 0.17 and the bar is half of that", "least_change_taken_as_resolved": "0.35 eV"}}, "failed": {"barrier for holes, counting one junction with scandium, which was then left out of the family": "an error in a change of 0.25 eV, against a bar of 0.09 and 0.17 for predicting no change"}}, "limits": "The atoms are at rest and the interfaces abrupt. Each layer is taken as coherent and uniform, whether or not it could be grown so. This method's gaps are mostly too small, by up to about 0.3 eV in cubic III–V compounds, 0.5 in cubic II–VI ones and 0.9 in ZnO, so it can close a narrow gap that is really open. On this polar face the layers' polarisation gives them fields. The barriers are the steps at the interfaces, without those. An alloy's small cell can split its top valence bands without any strain, which lifts its valence edge. The small cell also mixes the valleys, so the conduction edge can lie 0.3 eV above the cell's lowest level, and is then uncertain by about 0.1. The line-up is the mean over two cuts of the alloy's cell, of which the first is shown.", "definition": "A barrier is the step in energy that a carrier meets in passing from the first layer into the second, as the mean of the superlattice's two interfaces. For electrons it is the second layer's conduction edge less the first's, and for holes the first layer's valence edge less the second's.", "barriers_eV": {"HSE06": {"electrons": -0.69, "holes": -0.523}, "HSE06 with spin–orbit coupling": {"electrons": -0.69, "holes": -0.524}}, "alignment_as_calculated": "of type I, with both carriers in the second layer", "fields_along_0001_in_the_superlattices_layers_MV_per_cm": [2.4, -2.7], "first_layer": {"material": "Al0.5625Ga0.4375N", "cell": "one special quasirandom structure of 32 atoms", "unstrained_a_by_Vegards_law_A": 3.137, "mean_strain_in_plane_percent": -1.12, "strain_along_growth_axis_percent": 0.74, "mean_tensile_stress_in_plane_GPa": -5.2, "mean_bond_lengths_A": {"Al–N": 1.882, "Ga–N": 1.933}, "band_gap_eV": {"HSE06": 4.539, "HSE06 with spin–orbit coupling": 4.539}, "HSE06_valleys_above_conduction_edge_eV": {"Γ": [0.0], "U": [1.28, 1.28, 1.27], "K": [1.61], "M": [2.23, 2.23, 2.22]}, "r2SCAN_splitting_of_top_two_valence_bands_by_strain_and_the_cells_low_symmetry_eV": 0.022, "structure_before_relaxing": {"cell_A": [[6.204, 0.0, 0.0], [-3.102, 5.373, 0.0], [0.0, 0.0, 10.192]], "symbols": ["Al", "N", "Al", "N", "Ga", "N", "Al", "N", "Ga", "N", "Al", "N", "Al", "N", "Ga", "N", "Al", "N", "Ga", "N", "Al", "N", "Ga", "N", "Ga", "N", "Al", "N", "Al", "N", "Ga", "N"], "positions_A": [[-0.0, 1.791, 1.274], [-0.0, 1.791, 3.185], [1.551, 0.895, 3.822], [1.551, 0.895, 0.637], [-0.0, 1.791, 6.37], [-0.0, 1.791, 8.281], [1.551, 0.895, 8.918], [1.551, 0.895, 5.733], [-1.551, 4.477, 1.274], [-1.551, 4.477, 3.185], [-0.0, 3.582, 3.822], [-0.0, 3.582, 0.637], [-1.551, 4.477, 6.37], [-1.551, 4.477, 8.281], [-0.0, 3.582, 8.918], [-0.0, 3.582, 5.733], [3.102, 1.791, 1.274], [3.102, 1.791, 3.185], [4.653, 0.895, 3.822], [4.653, 0.895, 0.637], [3.102, 1.791, 6.37], [3.102, 1.791, 8.281], [4.653, 0.895, 8.918], [4.653, 0.895, 5.733], [1.551, 4.477, 1.274], [1.551, 4.477, 3.185], [3.102, 3.582, 3.822], [3.102, 3.582, 0.637], [1.551, 4.477, 6.37], [1.551, 4.477, 8.281], [3.102, 3.582, 8.918], [3.102, 3.582, 5.733]]}, "structure_after_relaxing": {"cell_A": [[6.204, 0.0, 0.0], [-3.102, 5.373, 0.0], [0.0, 0.0, 10.199]], "symbols": ["Al", "N", "Al", "N", "Ga", "N", "Al", "N", "Ga", "N", "Al", "N", "Al", "N", "Ga", "N", "Al", "N", "Ga", "N", "Al", "N", "Ga", "N", "Ga", "N", "Al", "N", "Al", "N", "Ga", "N"], "positions_A": [[0.009, 1.787, 1.278], [0.037, 1.81, 3.177], [1.554, 0.9, 3.82], [1.554, 0.93, 0.623], [0.01, 1.79, 6.368], [0.034, 1.77, 8.307], [1.557, 0.893, 8.92], [1.587, 0.879, 5.705], [-1.553, 4.483, 1.301], [-1.553, 4.477, 3.256], [-0.002, 3.576, 3.831], [-0.002, 3.547, 0.659], [-1.551, 4.482, 6.342], [-1.552, 4.522, 8.24], [-0.004, 3.59, 8.915], [-0.002, 3.615, 5.72], [3.093, 1.789, 1.28], [3.064, 1.814, 3.172], [4.651, 0.905, 3.825], [4.651, 0.932, 0.688], [3.094, 1.792, 6.359], [3.064, 1.77, 8.247], [4.644, 0.895, 8.926], [4.62, 0.882, 5.769], [1.553, 4.473, 1.301], [1.554, 4.436, 3.245], [3.105, 3.573, 3.841], [3.105, 3.544, 0.649], [1.552, 4.471, 6.342], [1.55, 4.479, 8.228], [3.104, 3.581, 8.904], [3.105, 3.577, 5.741]]}}, "second_layer": {"material": "GaN", "cell": "four atoms", "unstrained_a_by_Vegards_law_A": 3.182, "mean_strain_in_plane_percent": -2.51, "strain_along_growth_axis_percent": 1.23, "mean_tensile_stress_in_plane_GPa": -12.4, "mean_bond_lengths_A": {"Ga–N": 1.922}, "band_gap_eV": {"HSE06": 3.326, "HSE06 with spin–orbit coupling": 3.325}, "HSE06_valleys_above_conduction_edge_eV": {"Γ": [0.0], "U": [1.97, 1.97, 1.97], "K": [2.61], "M": [3.36, 3.36, 3.36]}, "r2SCAN_splitting_of_top_two_valence_bands_eV": 0.005, "structure_before_relaxing": {"cell_A": [[3.102, 0.0, 0.0], [-1.551, 2.686, 0.0], [0.0, 0.0, 5.261]], "symbols": ["Ga", "N", "Ga", "N"], "positions_A": [[-0.0, 1.791, 1.315], [-0.0, 1.791, 3.288], [1.551, 0.895, 3.946], [1.551, 0.895, 0.658]]}, "structure_after_relaxing": {"cell_A": [[3.102, 0.0, 0.0], [-1.551, 2.686, 0.0], [0.0, 0.0, 5.245]], "symbols": ["Ga", "N", "Ga", "N"], "positions_A": [[0.0, 1.791, 1.324], [-0.0, 1.791, 3.265], [1.551, 0.895, 3.947], [1.551, 0.895, 0.643]]}}, "superlattice_before_relaxing": {"cell_A": [[6.204, 0.0, 0.0], [-3.102, 5.373, 0.0], [0.0, 0.0, 31.032]], "symbols": ["Al", "N", "Al", "N", "Ga", "N", "Al", "N", "Ga", "N", "Al", "N", "Al", "N", "Ga", "N", "Al", "N", "Ga", "N", "Al", "N", "Ga", "N", "Ga", "N", "Al", "N", "Al", "N", "Ga", "N", "Al", "N", "Al", "N", "Ga", "N", "Al", "N", "Al", "N", "Ga", "N", "Ga", "N", "Al", "N", "Ga", "N", "Ga", "N", "Ga", "N", "Ga", "N", "Ga", "N", "Ga", "N", "Ga", "N", "Ga", "N", "Ga", "N", "Ga", "N", "Ga", "N", "Ga", "N", "Ga", "N", "Ga", "N", "Ga", "N", "Ga", "N", "Ga", "N", "Ga", "N", "Ga", "N", "Ga", "N", "Ga", "N", "Ga", "N", "Ga", "N", "Ga", "N"], "positions_A": [[0.009, 1.787, 1.278], [0.037, 1.81, 3.177], [1.554, 0.9, 3.82], [1.554, 0.93, 0.623], [0.01, 1.79, 6.368], [0.034, 1.77, 8.307], [1.557, 0.893, 8.92], [1.587, 0.879, 5.705], [-1.553, 4.483, 1.301], [-1.553, 4.477, 3.256], [-0.002, 3.576, 3.831], [-0.002, 3.547, 0.659], [-1.551, 4.482, 6.342], [-1.552, 4.522, 8.24], [-0.004, 3.59, 8.915], [-0.002, 3.615, 5.72], [3.093, 1.789, 1.28], [3.064, 1.814, 3.172], [4.651, 0.905, 3.825], [4.651, 0.932, 0.688], [3.094, 1.792, 6.359], [3.064, 1.77, 8.247], [4.644, 0.895, 8.926], [4.62, 0.882, 5.769], [1.553, 4.473, 1.301], [1.554, 4.436, 3.245], [3.105, 3.573, 3.841], [3.105, 3.544, 0.649], [1.552, 4.471, 6.342], [1.55, 4.479, 8.228], [3.104, 3.581, 8.904], [3.105, 3.577, 5.741], [0.009, 1.787, 11.476], [0.037, 1.81, 13.376], [1.554, 0.9, 14.019], [1.554, 0.93, 10.822], [-1.553, 4.483, 11.499], [-1.553, 4.477, 13.455], [-0.002, 3.576, 14.03], [-0.002, 3.547, 10.858], [3.093, 1.789, 11.479], [3.064, 1.814, 13.371], [4.651, 0.905, 14.024], [4.651, 0.932, 10.887], [1.553, 4.473, 11.5], [1.554, 4.436, 13.443], [3.105, 3.573, 14.04], [3.105, 3.544, 10.848], [0.0, 1.791, 16.622], [-0.0, 1.791, 18.563], [1.551, 0.895, 19.245], [1.551, 0.895, 15.941], [0.0, 1.791, 21.867], [-0.0, 1.791, 23.808], [1.551, 0.895, 24.489], [1.551, 0.895, 21.185], [0.0, 1.791, 27.112], [-0.0, 1.791, 29.052], [1.551, 0.895, 29.734], [1.551, 0.895, 26.43], [-1.551, 4.477, 16.622], [-1.551, 4.477, 18.563], [-0.0, 3.582, 19.245], [-0.0, 3.582, 15.941], [-1.551, 4.477, 21.867], [-1.551, 4.477, 23.808], [-0.0, 3.582, 24.489], [-0.0, 3.582, 21.185], [-1.551, 4.477, 27.112], [-1.551, 4.477, 29.052], [-0.0, 3.582, 29.734], [-0.0, 3.582, 26.43], [3.102, 1.791, 16.622], [3.102, 1.791, 18.563], [4.653, 0.895, 19.245], [4.653, 0.895, 15.941], [3.102, 1.791, 21.867], [3.102, 1.791, 23.808], [4.653, 0.895, 24.489], [4.653, 0.895, 21.185], [3.102, 1.791, 27.112], [3.102, 1.791, 29.052], [4.653, 0.895, 29.734], [4.653, 0.895, 26.43], [1.551, 4.477, 16.622], [1.551, 4.477, 18.563], [3.102, 3.582, 19.245], [3.102, 3.582, 15.941], [1.551, 4.477, 21.867], [1.551, 4.477, 23.808], [3.102, 3.582, 24.489], [3.102, 3.582, 21.185], [1.551, 4.477, 27.112], [1.551, 4.477, 29.052], [3.102, 3.582, 29.734], [3.102, 3.582, 26.43]]}, "superlattice_after_relaxing": {"cell_A": [[6.204, 0.0, 0.0], [-3.102, 5.373, 0.0], [0.0, 0.0, 31.032]], "symbols": ["Al", "N", "Al", "N", "Ga", "N", "Al", "N", "Ga", "N", "Al", "N", "Al", "N", "Ga", "N", "Al", "N", "Ga", "N", "Al", "N", "Ga", "N", "Ga", "N", "Al", "N", "Al", "N", "Ga", "N", "Al", "N", "Al", "N", "Ga", "N", "Al", "N", "Al", "N", "Ga", "N", "Ga", "N", "Al", "N", "Ga", "N", "Ga", "N", "Ga", "N", "Ga", "N", "Ga", "N", "Ga", "N", "Ga", "N", "Ga", "N", "Ga", "N", "Ga", "N", "Ga", "N", "Ga", "N", "Ga", "N", "Ga", "N", "Ga", "N", "Ga", "N", "Ga", "N", "Ga", "N", "Ga", "N", "Ga", "N", "Ga", "N", "Ga", "N", "Ga", "N", "Ga", "N"], "positions_A": [[0.003, 1.79, 1.289], [0.035, 1.812, 3.181], [1.554, 0.9, 3.82], [1.551, 0.932, 0.663], [0.01, 1.791, 6.373], [0.035, 1.771, 8.308], [1.558, 0.894, 8.925], [1.587, 0.88, 5.703], [-1.552, 4.476, 1.299], [-1.553, 4.475, 3.252], [-0.002, 3.578, 3.836], [-0.002, 3.541, 0.642], [-1.551, 4.483, 6.347], [-1.552, 4.523, 8.241], [-0.004, 3.591, 8.922], [-0.001, 3.617, 5.721], [3.099, 1.791, 1.285], [3.067, 1.815, 3.172], [4.65, 0.903, 3.832], [4.654, 0.934, 0.673], [3.093, 1.793, 6.362], [3.064, 1.771, 8.247], [4.644, 0.896, 8.932], [4.62, 0.882, 5.771], [1.552, 4.473, 1.292], [1.553, 4.436, 3.236], [3.104, 3.575, 3.843], [3.104, 3.542, 0.638], [1.552, 4.472, 6.35], [1.55, 4.48, 8.231], [3.105, 3.582, 8.911], [3.104, 3.578, 5.74], [0.01, 1.787, 11.481], [0.038, 1.809, 13.373], [1.551, 0.902, 14.027], [1.554, 0.931, 10.822], [-1.552, 4.485, 11.507], [-1.552, 4.479, 13.459], [-0.001, 3.573, 14.034], [-0.003, 3.548, 10.86], [3.093, 1.788, 11.487], [3.065, 1.81, 13.377], [4.654, 0.904, 14.035], [4.651, 0.933, 10.888], [1.552, 4.475, 11.507], [1.552, 4.438, 13.445], [3.103, 3.573, 14.037], [3.105, 3.544, 10.853], [0.008, 1.793, 16.623], [0.003, 1.791, 18.566], [1.551, 0.893, 19.241], [1.551, 0.899, 15.913], [-0.001, 1.791, 21.861], [-0.0, 1.792, 23.808], [1.551, 0.896, 24.484], [1.551, 0.894, 21.187], [-0.0, 1.79, 27.107], [-0.001, 1.788, 29.052], [1.551, 0.898, 29.739], [1.551, 0.896, 26.43], [-1.551, 4.477, 16.603], [-1.551, 4.478, 18.553], [-0.001, 3.583, 19.237], [-0.001, 3.576, 15.917], [-1.551, 4.476, 21.863], [-1.551, 4.477, 23.81], [0.0, 3.582, 24.488], [-0.001, 3.582, 21.184], [-1.551, 4.479, 27.11], [-1.551, 4.481, 29.058], [-0.001, 3.579, 29.73], [0.0, 3.582, 26.435], [3.094, 1.793, 16.623], [3.099, 1.791, 18.566], [4.653, 0.894, 19.233], [4.653, 0.898, 15.972], [3.103, 1.791, 21.86], [3.102, 1.792, 23.808], [4.653, 0.895, 24.485], [4.653, 0.895, 21.182], [3.102, 1.789, 27.107], [3.103, 1.788, 29.052], [4.653, 0.9, 29.743], [4.653, 0.895, 26.431], [1.551, 4.468, 16.614], [1.551, 4.474, 18.56], [3.103, 3.583, 19.237], [3.103, 3.576, 15.919], [1.551, 4.477, 21.861], [1.551, 4.477, 23.808], [3.102, 3.582, 24.488], [3.103, 3.582, 21.184], [1.551, 4.479, 27.112], [1.551, 4.481, 29.062], [3.103, 3.58, 29.728], [3.102, 3.582, 26.436]]}, "run_times": ["r²SCAN+rVV10 relaxation of a strained layer in VASP, 2 runs (4 to 32 atoms): 96 to 714 s each on 16 vCPUs (AMD EPYC).", "r²SCAN and HSE06 levels of a strained layer in VASP, 2 runs (4 to 32 atoms): 417 to 1,577 s each on 16 vCPUs (AMD EPYC, Intel Xeon).", "r²SCAN levels of a strained layer, without and with spin–orbit coupling, in VASP, 2 runs (4 to 32 atoms): 74 to 665 s each on 16 vCPUs (AMD EPYC, Intel Xeon).", "r²SCAN relaxation of the superlattice in VASP, 2 runs (96 atoms): 1,002 to 1,398 s each on 60 vCPUs (Intel Xeon)."]}